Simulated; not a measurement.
{"formula": "Ba5(PO4)3Br", "space_group": "P6_3/m", "property": "elastic stiffness", "method": {"name": "r²SCAN, from the stresses under strains of about 1% with the atoms relaxed, at 0 K", "program": "dft", "known_error": "In our tests of r²SCAN on semiconductors and insulators without moments, the bulk modulus was typically 6% from the measured one (167 crystals), and the shear modulus 4%, mostly too high (57)."}, "notes": ["The constants are the independent ones, in Voigt's notation, with x along a and y in the plane of a and b.", "The first three moduli are a polycrystal's, as Hill's means of Reuss's and Voigt's bounds, and they give the sound speeds and the Debye temperature. The hydrostatic bulk modulus is a single crystal's, in the limit of zero pressure. The minimum conductivity is Cahill's estimate of what vibrations alone would carry in the same solid fully disordered, at high temperature, and isn't the crystal's.", "An elastically stable crystal can still have unstable vibrations.", "The remaining notes are on the crystal's structure and ground state.", "The gap in r²SCAN is typically 20 to 30% too narrow, by our tests."], "structure": {"cell": {"a": 10.384, "c": 7.681}, "sites": [["Ba", "4f", "1/3", "2/3", 0.0017], ["Ba", "6h", 0.0147, 0.2678, 0.25], ["P", "6h", 0.4096, 0.3703, 0.25], ["O", "6h", 0.131, 0.653, 0.25], ["O", "6h", 0.5397, 0.1221, 0.25], ["O", "12i", 0.0892, 0.3598, 0.5862], ["Br", "2b", 0, 0, 0]], "relaxed_in": "r²SCAN", "starting_structure": "a measured one from the Crystallography Open Database"}, "values": {"bulk_modulus_GPa": 64.7, "shear_modulus_GPa": 30.9, "young_modulus_GPa": 79.9, "poisson_ratio": 0.29, "elastically_stable": true, "elastic_constants_GPa": {"C11": 96.2, "C12": 39.3, "C13": 48.8, "C33": 124, "C44": 33.4}, "density_g_per_cm3": 4.87, "hydrostatic_bulk_modulus_GPa": 63.9, "bulk_modulus_bounds_GPa": [63.9, 65.6], "shear_modulus_bounds_GPa": [30.7, 31.0], "universal_anisotropy_index": 0.08, "bulk_over_shear_modulus": 2.1, "young_moduli_along_x_y_z_GPa": [71.8, 71.8, 88.9], "linear_compressibilities_along_x_y_z_per_TPa": [6.25, 6.25, 3.14], "longitudinal_sound_speed_km_per_s": 4.66, "transverse_sound_speed_km_per_s": 2.52, "mean_sound_speed_km_per_s": 2.81, "debye_temperature_K": 325, "minimum_lattice_thermal_conductivity_W_per_m_K": 0.81}, "ground_state": {"method": "r²SCAN", "program": "dft", "energy_above_hull_meV_per_atom": 0, "magnetic_order": "none"}, "run_times": {"this_property": ["r²SCAN relaxation in a fixed cell for the elastic constants, 5 runs (42 atoms, 36 k-points): from 18 s (3 steps) to 74 s (6 steps) on 16 vCPUs (AMD EPYC), summing to 3.4 min."]}}